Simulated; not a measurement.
{"formula": "Hf4VFe5", "space_group": "P4/mmm", "property": "orbital make-up of the electronic states", "method": {"name": "r²SCAN, with Löwdin's projections of the states", "program": "our DFT code", "known_error": "In our tests on 61 crystals, our DFT code and VASP agreed within 0.05 eV on a centre and 1 point on a share nine times in ten, but another choice of orbitals often changes a share by 10 to 60% of itself, and typically moves a centre by 0.1 eV, or by 0.3 for an early metal's d and 0.7 for a metal's p."}, "notes": ["Our DFT code projects the states on free atoms' orbitals, made orthogonal by Löwdin's method, and our own script averages over energy, so counts and shares are approximate.", "A shell's centre is the mean energy of the middle 80% of its filled states, over all its element's atoms, and its marks are the means around their 10% and 90% points. Its count includes its share of the bonds, so a formally empty shell has one too.", "Energies are from the Fermi level, and states are counted down to −12 eV, or −17 for Hf 5d and V 3d. A shell may have gaps between its marks, so its centre is a mean and needn't be a level. Weight in a distant band can pull a mark far out, and the centre too.", "Densities of states are of both spins, and are converged to about 5%, except beside narrow peaks and in dips. Those at the Fermi level are averaged over about 0.1 eV, so beside a steep edge they take in its tail.", "The rest of the states lies in shells that aren't named, such as most elements' outer s, or in no orbital, as between the atoms. Most metals' empty p shells aren't projected on, so their neighbours' counts and shares take in part of that weight.", "These states are calculated without spin–orbit coupling, which would split Hf 5d.", "The remaining notes are on the crystal's structure and ground state.", "r²SCAN puts the magnetic metals Cr, Fe and Co too low in energy beside many of their compounds, so one that has been made can seem unstable, most of all where that element is among its competing phases.", "r²SCAN can give a metal moments that are too large, or that the real one lacks, and can choose the wrong order."], "values": {"filled_shells": {"Hf 5d": {"electrons_per_atom": 3.2, "centre_eV": -2.39, "lower_mark_eV": -4.2, "upper_mark_eV": -0.8}, "V 3d": {"electrons_per_atom": 3.9, "centre_eV": -2.18, "lower_mark_eV": -3.8, "upper_mark_eV": -0.7}, "Fe 3d": {"electrons_per_atom": 6.9, "centre_eV": -1.97, "lower_mark_eV": -3.6, "upper_mark_eV": -0.7}}, "states_at_the_fermi_level_per_eV_per_atom": 0.5, "mean_states_per_eV_per_atom_in_ranges_from_the_fermi_level": {"−1.5 to 0 eV": 1.27, "−0.3 to 0 eV": 0.54, "0 to 0.3 eV": 0.5, "0 to 1.5 eV": 0.84}, "shares_at_the_fermi_level_percent": {"Fe 3d": 55, "Hf 5d": 19, "V 3d": 9, "the rest": 17}, "states_at_the_fermi_level_per_eV_per_atom_of_its_element": {"Hf 5d": 0.24, "V 3d": 0.43, "Fe 3d": 0.54}}, "structure": {"cell": {"a": 3.103, "c": 15.683}, "sites": [["Hf", "2g", 0, 0, 0.1985], ["Hf", "2g", 0, 0, 0.3994], ["V", "1a", 0, 0, 0], ["Fe", "1d", 0.5, 0.5, 0.5], ["Fe", "2h", 0.5, 0.5, 0.0883], ["Fe", "2h", 0.5, 0.5, 0.2987]], "relaxed_in": "r²SCAN", "starting_structure": "a guess, made by putting other elements into a known structure and scaling its cell"}, "ground_state": {"method": "r²SCAN", "program": "our DFT code", "energy_above_hull_meV_per_atom": 110, "magnetic_order": "ferrimagnetic"}, "notes_on_the_results": {"notes": ["Within 1.5 eV of the Fermi level the density of states, per eV and atom and averaged over about 0.1 eV, is highest (1.99) at −1.30 eV. Within 1.5 eV of the Fermi level it is lowest (0.44) at +0.10 eV."]}, "run_times": {"this_property": ["Our DFT code, r²SCAN single point with density of states (10 atoms, 363 k-points, 2,205-point k-mesh for the density of states, spin-polarised): 78 s on 16 vCPUs (Intel Xeon)."]}}